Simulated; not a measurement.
{"formula": "Y2Rh4Pt2B", "space_group": "I4/mmm", "property": "optical response and colour of a metal", "method": {"name": "r²SCAN", "program": "dft", "known_error": "In our tests on 21 metals, its reflectance near 633 nm missed the measured one by 4 percentage points in the median, but by 19 to 28 in copper, TiN and AuAl₂, and in an earlier test by 38 in VN."}, "notes": ["The spectrum is that of independent particles, without local fields or spin–orbit coupling. The free electrons' damping isn't calculated, but taken as 0.1 eV. The transitions between bands are smeared by 0.1 eV, and their lifetimes, which would smooth peaks and dips, are left out.", "A reflectance is a flat surface's at normal incidence, and the colour is that of its mirror reflection in daylight. They and ε are means over polarisations. The film is free-standing and has that mean ε, and the sunlight is AM1.5G. The sphere is far smaller than the wavelength, and a value for a range is a mean over photon energy.", "The lowest plasmon is taken as the first energy at which ε₁ rises through zero with an ε₂ under 2, or under 5 if that zero is sharp. The strongest peak of energy loss can lie far higher. Over 8 eV ε₁ often grazes zero, so the plasmon can be many eV wide, and another zero could have counted. Its energy hasn't been tested against measurement."], "structure": {"cell": {"a": 5.847, "c": 8.137}, "sites": [["Y", "4d", 0, 0.5, 0.25], ["Rh", "8h", 0.2553, 0.2553, 0], ["Pt", "4e", 0, 0, 0.2603], ["B", "2a", 0, 0, 0]], "relaxed_in": "r²SCAN", "starting_structure": "a calculated one from the Alexandria database"}, "values": {"unscreened_plasma_energy_of_free_electrons_eV": 4.71, "least_unscreened_plasma_energy_over_polarisations_eV": 4.58, "polarisation_of_plasmon_and_onset": "none, as they are those of the mean ε", "lowest_plasmon_eV": 11.89, "interband_onset_eV": null, "reflectance_percent": {"450 nm": 55, "550 nm": 56, "633 nm": 51, "650 nm": 50}, "permittivity_at_633_nm": {"ε1": 9.4, "ε2": 22}, "interband_ε2": {"0.5 eV": 49, "0.75 eV": 32, "1 eV": 28, "1.25 eV": 20, "1.5 eV": 15, "2 eV": 23, "3 eV": 16, "5 eV": 10}, "colour_CIELAB": {"L*": 79, "a*": -4, "b*": 0, "C*": 4}, "sunlight_absorbed_by_an_opaque_piece_percent": 43, "daylight_through_a_10_nm_film_percent": 17, "width_of_hyperbolic_range_eV": 0.0, "absorption_of_a_small_sphere_in_water_um2_per_um3": {"400 to 700 nm": 12, "700 to 1350 nm": 6.5}, "mean_interband_ε2_from_800_to_2500_nm": 27}, "ground_state": {"method": "r²SCAN", "program": "dft", "energy_above_hull_meV_per_atom": 0, "magnetic_order": "none"}, "notes_on_the_results": {"notes": ["The free electrons' plasma energy is 4.71 eV (4.8 across c and 4.6 along c). The mean ε₁ first rises through zero at 1.44 eV, but with an ε₂ of 17 that is too damped to count as a plasmon. The lowest zero that is sharp, or has little loss, is the plasmon at 11.89 eV.", "Up to 8 eV, the mean ε₂ of the transitions between bands has a local peak of 26 at 2.3 eV. It is already over 1 at 0.3 eV, the lowest energy that is looked at, so no onset is given. A clear window, in which it stays under 1 just above the plasmon, is looked for only where the plasmon lies under 5 eV.", "Between 0.5 and 5 eV, a small sphere of it in water absorbs with its most prominent peak at 1.48 eV, where its cross-section for each volume is 9.1 μm² per μm³ and ε is 1.6 + 16i for the polarisation that absorbs most. By 5 eV that cross-section has risen further, to 51. The sphere's plasmon needs ε₁ near −3.5 and a small ε₂.", "From 3.65 eV to 3.87 eV, ε₁ is negative for one polarisation and positive for another, and that is the widest of several such stretches. But to count as hyperbolic it has to be larger in size than ε₂ in both, and no such range is 0.05 eV wide. Within that stretch it comes nearest at 3.71 eV, where ε is −0.39 + 10i across c and 0.46 + 11i along c."]}, "run_times": {"this_property": ["r²SCAN single point with independent-particle optics (9 atoms, 432 k-points, 149 bands, k·p interpolation between the k-points): 1.8 min on 4 vCPUs (AMD EPYC)."]}}